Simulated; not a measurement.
{"formula": "V2O4(SO4)", "space_group": "Pnma", "property": "orbital make-up of the electronic states", "method": {"name": "r²SCAN+rVV10, with Löwdin's projections of the states", "program": "our DFT code", "known_error": "In our tests on 61 crystals, our DFT code and VASP agreed within 0.05 eV on a centre and 1 point on a share nine times in ten, but another choice of orbitals often changes a share by 10 to 60% of itself, and typically moves a centre by 0.1 eV, or by 0.3 for an early metal's d and 0.7 for a metal's p."}, "notes": ["Our DFT code projects the states on free atoms' orbitals, made orthogonal by Löwdin's method, and our own script averages over energy, so counts and shares are approximate.", "A shell's centre is the mean energy of the middle 80% of its filled states, over all its element's atoms, and its marks are the means around their 10% and 90% points. Its count includes its share of the bonds, so a formally empty shell has one too.", "What a shell has below the lowest energy that is counted, as in the 2s bands of N, O and F, is left out, so its count can be short.", "Energies are from the valence-band top, and states are counted down to −12 eV. A shell may have gaps between its marks, so its centre is a mean and needn't be a level. Weight in a distant band can pull a mark far out, and the centre too.", "The shares of the highest filled and the lowest empty state are means over any states that are degenerate with them. Those within 0.3 eV can differ, since a flatter band nearby can outweigh that state.", "The rest of the states lies in shells that aren't named, such as most elements' outer s, or in no orbital, as between the atoms. Most metals' empty p shells aren't projected on, so their neighbours' counts and shares take in part of that weight.", "The remaining notes are on the crystal's structure and ground state.", "The gap in r²SCAN+rVV10 is typically 20 to 30% too narrow, by our tests."], "caution": "The crystal's structure or ground state is in some doubt; see the notes after the results.", "values": {"filled_shells": {"V 3d": {"electrons_per_atom": 2.9, "centre_eV": -4.01, "lower_mark_eV": -5.8, "upper_mark_eV": -1.9}, "S 3p": {"electrons_per_atom": 1.3, "centre_eV": -5.94, "lower_mark_eV": -8.1, "upper_mark_eV": -2.4}, "O 2p": {"electrons_per_atom": 4.7, "centre_eV": -2.96, "lower_mark_eV": -5.9, "upper_mark_eV": -0.6}}, "shares_within_0.3_eV_of_the_valence_band_top_percent": {"O 2p": 96, "V 3d": 1, "S 3p": 1, "the rest": 2}, "shares_within_0.3_eV_of_the_conduction_band_bottom_percent": {"V 3d": 82, "O 2p": 15, "the rest": 2}, "shares_of_the_highest_filled_state_percent": {"O 2p": 97, "V 3d": 1, "S 3p": 1, "the rest": 2}, "shares_of_the_lowest_empty_state_percent": {"V 3d": 89, "O 2p": 9, "the rest": 2}}, "structure": {"cell": {"a": 5.312, "b": 12.616, "c": 8.698}, "sites": [["V", "8d", 0.3339, 0.0442, 0.1196], ["S", "4c", 0.0459, 0.25, 1.003], ["O", "4c", -0.0824, 0.25, 0.86], ["O", "4c", 0.4079, 0.25, 0.3548], ["O", "8d", -0.0687, 0.5358, 0.7678], ["O", "8d", 0.237, 0.1564, 0.0023], ["O", "8d", 0.3248, 0.5634, 0.0186]], "relaxed_in": "r²SCAN+rVV10", "starting_structure": "a calculated one from the Materials Project"}, "ground_state": {"method": "r²SCAN+rVV10", "program": "our DFT code", "energy_above_hull_meV_per_atom": 84, "magnetic_order": "none"}, "notes_on_the_results": {"notes": ["The remaining notes are on the crystal's structure and ground state.", "The crystal's relaxation moved far from the starting structure.", "The crystal's strongest bonds, judged by their lengths, formed chains before its relaxation, and now form a three-dimensional network."]}, "run_times": {"this_property": ["Our DFT code, r²SCAN+rVV10 single point with density of states (44 atoms, 45 k-points, 385-point k-mesh for the density of states): 1.8 min on 16 vCPUs (Intel Xeon)."]}}